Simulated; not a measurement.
{"formula": "Rb2NbF6", "space_group": "P-3m1", "property": "band gap", "method": {"name": "HSE06, without phonons or spin–orbit coupling", "program": "dft", "known_error": "In our one test on a magnet of a 4d or 5d metal HSE06's gap was about 2 eV wider than the measured one, and in 44 magnetic insulators of 3d metals it missed by 0.7 eV on average."}, "notes": ["Whether the gap is direct is judged in the zone of the magnetic cell, which is twice as large as the crystal's primitive cell and folds its bands.", "An atomic sphere holds only a third to three quarters of a 4d or 5d ion's spin.", "The remaining notes are on the crystal's structure and ground state.", "r²SCAN can choose the wrong magnetic order, or give one to a crystal that really has none."], "caution": "The crystal's structure or ground state is in some doubt; see the notes after the results.", "values": {"band_gap_eV": 2.4, "gap_type": "indirect", "least_direct_gap_eV": 2.44, "sizes_of_the_largest_moments_within_atomic_spheres_μB": {"Nb": 0.49}}, "structure": {"cell": {"a": 6.148, "c": 4.616}, "sites": [["Rb", "2d", "1/3", "2/3", 0.297], ["Nb", "1a", 0, 0, 0], ["F", "6i", 0.1605, 0.8395, 0.7807]], "relaxed_in": "r²SCAN", "starting_structure": "a measured one from the Crystallography Open Database"}, "ground_state": {"method": "r²SCAN", "program": "dft", "energy_above_hull_meV_per_atom": 0, "band_gap_eV": 0.89, "magnetic_order": "antiferromagnetic"}, "notes_on_the_results": {"notes": ["The remaining notes are on the crystal's structure and ground state.", "Learned potentials relaxed some other structures of this formula and put them higher, and DFT didn't calculate them, so one may still be lower."]}, "run_times": {"this_property": ["HSE06 single point with band energies (18 atoms, 36 k-points, bands at 3 k-points, spin-polarised): 44 s on 16 vCPUs (AMD EPYC)."]}}